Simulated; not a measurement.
{"formula": "K3P6N11", "space_group": "P4_132", "property": "band gap under pressure", "method": {"name": "r²SCAN, from cells of slightly less and more volume with the shape and atoms relaxed, at 0 K", "program": "dft", "known_error": "In our tests of r²SCAN on nine mostly stiff crystals without moments, the gap's dE/d ln V was on average 1.0 eV from the measured one and its dE/dP 7 meV per GPa, though a soft crystal's error per GPa can be many times that."}, "notes": ["The remaining notes are on the crystal's structure and ground state.", "The gap in r²SCAN is typically 20 to 30% too narrow, by our tests."], "structure": {"cell": {"a": 10.409}, "sites": [["K", "4a", 0.375, 0.375, 0.375], ["K", "8c", 0.7506, 0.7506, 0.7506], ["P", "24e", 0.0334, 0.8221, 0.5516], ["N", "8c", 0.2037, 0.2037, 0.2037], ["N", "12d", 0.125, 0.1976, 0.4476], ["N", "24e", 0.0139, 0.3556, 0.2791]], "relaxed_in": "r²SCAN", "starting_structure": "a calculated one from the Materials Project"}, "values": {"gap_slope_with_pressure_meV_per_GPa": 91.8, "gap_slope_with_log_volume_eV": -5.89, "least_direct_gap_slope_with_log_volume_eV": -5.89, "hydrostatic_bulk_modulus_GPa": 64.1}, "ground_state": {"method": "r²SCAN", "program": "dft", "energy_above_hull_meV_per_atom": 0, "band_gap_eV": 4.57, "magnetic_order": "none"}, "notes_on_the_results": {"notes": ["With 2% less and more volume (steps of 0.02 in ln V), and the shape and atoms relaxed, the pressure changes by +1.34 and −1.22 GPa, which is a bulk modulus of 64.1 GPa.", "The r²SCAN gap changes by +118 meV when squeezed and by −118 meV when stretched, so dE/d ln V is −5.89 eV and dE/dP is 91.8 meV per GPa.", "The gap stays direct, so the least direct gap has nearly the same slope."]}, "run_times": {"this_property": ["r²SCAN relaxation in a fixed cell, 3 runs (80 atoms, 32 k-points): from 23 s (2 steps) to 45 s (6 steps) on 16 vCPUs (AMD EPYC), summing to 1.9 min.", "r²SCAN single point with band energies, 3 runs (80 atoms, 3×3×3 k-mesh, bands at 20 k-points): 30 to 42 s each on 16 vCPUs, summing to 1.8 min.", "Together these used 58 vCPU-minutes."]}}